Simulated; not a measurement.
{"formula": "Ag5Sb", "space_group": "P-62m", "property": "electric field gradients and quadrupole couplings", "method": {"name": "r²SCAN", "program": "dft", "known_error": "In our tests on 74 crystals, 83 quadrupole couplings of various elements lay typically 10% from the measured ones, and within 25% four times in five, though small ones can be far off."}, "notes": ["The gradients are for atoms at rest. Vzz is the tensor's principal value of largest size. A coupling is the size of eQVzz/h, for the isotope's tabulated quadrupole moment Q (Stone, IAEA, INDC(NDS)-0833, 2021). A site's number counts its element's sites in the structure's order.", "Spin–orbit coupling is left out, which can move the gradients at and beside Sb. In our tests it moved some heavy elements' by next to nothing, and Bi's in Bi₂Se₃ by over half."], "caution": "Some of these results are doubtful; see the notes after them.", "values": {"sites": {"Ag1": {"Vzz_1e21_V_per_m2": -1.92, "asymmetry": 0.0}, "Ag2": {"Vzz_1e21_V_per_m2": -1.43, "asymmetry": 0.71}, "Sb": {"Vzz_1e21_V_per_m2": -7.66, "asymmetry": 0.0, "Vzz_axis": "along c", "isotope": "121Sb", "quadrupole_coupling_size_MHz": 101, "highest_NQR_line_MHz": 30.2}}}, "structure": {"cell": {"a": 5.219, "c": 4.74}, "sites": [["Ag", "2c", "1/3", "2/3", 0], ["Ag", "3g", 0.3435, 0, 0.5], ["Sb", "1a", 0, 0, 0]], "relaxed_in": "r²SCAN", "starting_structure": "a calculated one from the Alexandria database"}, "ground_state": {"method": "r²SCAN", "program": "dft", "energy_above_hull_meV_per_atom": 44, "magnetic_order": "none"}, "notes_on_the_results": {"notes": ["By Löwdin's projections, Sb's p orbital along the axis of Vzz holds 1.36 electrons, and the two across it 1.28 each on average. These counts move charge from anions to cations, so they compare only between sites with like neighbours, and to about 0.03 electron. In our tests an imbalance of under 0.2 electron followed the gradient poorly.", "At Ag1 and Ag2, a coarser mesh of k-points may change the gradient by up to a quarter, or by 0.04 × 10²¹ V/m² where it is small.", "The remaining notes are on the crystal's structure and ground state.", "Another structure of this formula, one from Alexandria in space group Cmmm, lies 6 meV per atom below the crystal."]}, "run_times": {"this_property": ["r²SCAN single point with electric field gradients, 2 runs (6 atoms): 33 s (2,016 k-points) and 51 s (4,352 k-points) on 4 vCPUs (AMD EPYC).", "r²SCAN single point (6 atoms, 1,100 k-points): 28 s on 4 vCPUs (AMD EPYC).", "Together these used 7.5 vCPU-minutes."]}}